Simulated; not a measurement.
{"formula": "Cu2HgSiTe2Se2", "space_group": "C2", "property": "point defect", "of": {"defect": "N on Te's site"}, "method": {"name": "HSE06 supercell at one k-point, with the atoms held where r²SCAN+rVV10 left them after a search in PBEsol, and corrected for its size", "program": "VASP 6.6.1, with our DFT code for the band gap and the permittivities, and pydefect 0.10.1 for the correction"}, "notes": ["Charges from +1 to −1 were calculated, in a supercell of 48 atoms whose images lie 11.0 Å apart. There, at one mean-value k-point, away from Γ, VASP relaxed eight defect structures with PBEsol, and then, with r²SCAN+rVV10, the best at each charge that the defect held. A relaxation stops, often at its first step in the second functional, once it is predicted to gain under 4 meV more in the first or 8 meV in the second, and that gain is counted. One that runs out of steps may have up to 50 meV left. The size correction (after Kumagai and Oba) uses a static permittivity of 12.4 to 15.8 by axis, from our DFT code's perturbation theory with r²SCAN. That functional gives this crystal a direct gap of only 0.25 eV, so the permittivity is a rough one, from a coarse k-mesh that avoids the points of high symmetry.", "Only the nearest neighbours are listed, so longer bonds may be left out.", "A shallow level's depth isn't the hybrid's own, since the model takes its mass and permittivity from the study in r²SCAN.", "The remaining notes are on the crystal's structure and ground state.", "r²SCAN+rVV10 puts Cu's and Ag's filled d levels too high, so such a compound's gap is typically 0.6 to 1.1 eV too narrow, and can close."], "caution": "Some of these results are doubtful; see the notes after them.", "values": {"host_band_gap_eV": 0.84, "stable_charges": [0, -1], "transition_levels": [{"charges": "0/-1", "above_valence_band_eV": 0.02, "below_conduction_band_eV": 0.81, "kind": "shallow acceptor"}]}, "structure": {"cell": {"a": 12.661, "b": 5.932, "c": 5.909, "beta": 116.7}, "sites": [["Cu", "4c", 0.2499, 0, 0.2774], ["Hg", "2a", 0, 0.507, 0], ["Si", "2b", 0, 0.0332, 0.5], ["Te", "4c", 0.1391, 0.7859, 0.8607], ["Se", "4c", 0.1297, 0.2366, 0.4011]], "relaxed_in": "r²SCAN+rVV10", "starting_structure": "a calculated one from the Open Quantum Materials Database"}, "ground_state": {"method": "r²SCAN+rVV10", "program": "our DFT code", "energy_above_hull_meV_per_atom": 31, "magnetic_order": "none"}, "notes_on_the_results": {"notes": ["VASP then ran HSE06 on two of the defect's structures and on the perfect cell, with the atoms held. Those are the states that were stable in r²SCAN or might become so, and the hybrid hasn't tested any other charge. The valence-band top is the perfect cell's highest level, moved by r²SCAN's step from its k-point to the true top, and the gap of 0.8 eV is HSE06's by our DFT code. These values leave out spin–orbit coupling, which narrows the ground state's gap by 0.06 eV.", "As the Fermi level rises through the gap, the defect's charge goes from 0 to −1. (0/−1) is shallow: no deeper state of its hole was found, and a hydrogen-like model with a calculated band mass of 0.32 free-electron masses binds it by roughly 0.021 eV. No positive state was found to be stable in the gap.", "Counting from the valence-band top, the study from r²SCAN+rVV10's energies, in the same gap, has (0/−1) shallow, about 0.021 eV from the valence-band top by a hydrogen-like model.", "At a charge of −1, it has 1 Si at 1.70 Å, 2 Cu at 1.93 to 1.96 Å and 1 Hg at 2.38 Å, where Te had 1 Si at 2.53 Å, 2 Cu at 2.56 Å and 1 Hg at 2.80 Å, and lies 0.4 Å off the site, and 2 Cu atoms have moved 0.7 to 1.0 Å towards the defect's site.", "In HSE06 some of the charge is in a band at a charge of 0, so that state is left out.", "These further numbers aren't settled. A state at a charge of 0 isn't counted, since some of the charge is in a band. If it is counted, then by HSE06's own states, at 0 and −1, (0/−1) lies 0.10 eV inside the valence band. The energy of so spread a hole depends on the cell. At its one k-point, the perfect crystal's highest filled level lies 0.31 eV below the valence-band top, and the hole gains up to 0.11 eV by exchange with itself."], "on_the_method": {"known_error": "Only two deep acceptors' levels were checked, which were 0.06 and 0.13 eV deeper than measured."}}, "run_times": {"this_property": ["Our DFT code, r²SCAN single point, 2 runs (8 atoms): 9 s (48 k-points) and 23 s (200 k-points) on 4 vCPUs (AMD EPYC).", "Our DFT code, r²SCAN single point with band energies (8 atoms, 135 k-points, bands at 172 k-points): 20 s on 16 vCPUs (AMD EPYC).", "Our DFT code, r²SCAN single point with band energies (8 atoms, 135 k-points, bands at 5 k-points): 14 s on 4 vCPUs (AMD EPYC).", "Our DFT code, HSE06 single point with band energies, 2 runs (8 atoms, 75 k-points): 95 s (bands at 1 k-point) and 2.4 min (bands at 5 k-points) on 16 vCPUs (AMD EPYC).", "Our DFT code, HSE06 single point (8 atoms, 75 k-points): 59 s on 16 vCPUs (AMD EPYC).", "Our DFT code, r²SCAN single point with band energies (8 atoms, 5×5×5 k-mesh, bands at 4 k-points): 13 s on 4 vCPUs (AMD EPYC 9R45).", "Our DFT code, r²SCAN DFPT permittivity and Born charges with their ground state (8 atoms, 50 k-points): 7.2 min on 4 vCPUs (AMD EPYC 9R45).", "Our DFT code, r²SCAN DFPT Γ-point phonons with their ground state (8 atoms, 50 k-points): 57 min on 4 vCPUs (Intel Xeon 6975P-C).", "pydefect, finite-size charge corrections, 8 runs: 1 to 2 s each on 4 vCPUs, summing to 12 s.", "Its runs, timed or not, include those on the perfect crystal, and the semilocal search for the defect's structures."]}}